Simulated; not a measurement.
{"material": "amorphous SiO₂/largely crystalline HfO₂ with an oxide layer of 50% Ga and 50% In", "family": "dipole layers between amorphous silica and largely crystalline hafnia", "design": {"dopant": "Ga", "codopant": "In", "share": 50}, "added_cations_1e14_per_cm2": {"Ga": 3.63, "In": 3.63}, "method": "Learned potentials made this structure. NEP89 quenched the two films, and PET-MAD relaxed them, and then, with every mass set to 25 u, melted the middle of the stack at 5000 K, held it at 3200 K for 4.5 ps, cooled it to 1400 K in 9 ps and then to 100 K, and relaxed it. r²SCAN at 500 eV (PAW, Γ point, dipole correction) then relaxed it for up to 12 steps, towards 0.12 eV/Å. Atoms tagged 0 stayed where the potentials put them, and those tagged 2 moved as one body. The undoped stacks' and crystalline oxides' values were calculated beforehand in the DFT code, with the same PAW files. A threshold shift is the vacuum step of a blank, which is the same stack with a layer of HfO₂, less this stack's.", "check_against_measurements": "This method missed its check: for six elements, differences between mean shifts were 0.32 V off, where 0.25 was allowed and predicting no change gives 0.44. That supports a large change's direction, and not its size. The other quantities are unchecked. No measured shift was compared for Ga. No measured shift was compared for In.", "limits": "There is no silicon channel, gate metal or fixed charge, and the layer was put at the interface by hand. The potentials have no explicit long-range electrostatics. PET-MAD's energies favour large dipoles more than r²SCAN's do, so it probably exaggerates differences between layers. The slab's free faces can set its gap. The melt's height is fixed by an assumed volume for each oxide, which the added thickness mostly repeats.", "note": "This is one small glass. Its step scatters from glass to glass by 0.6 to 1.2 V, depending on the layer, so only the mean of many is a prediction. A state's shares are as the DFT code divides it among the atoms, and another division would give other shares.", "zero_of_the_shifts": "The blank only adds HfO₂ to HfO₂, which should shift nothing, yet its vacuum step lies 0.26 ± 0.05 V from that of the stack with no layer, for an unknown cause. So the zero of these shifts is unsure by about that much, and those from the blank were mostly more negative than the measured ones. This layer's mean shift is negative from the blank and positive from the stack with no layer, so the calculation doesn't show which way it moves a threshold.", "threshold_shift_of_all_cells_V": {"mean": -0.091, "standard_error": 0.069, "cells": 128, "mean_from_the_stack_with_no_layer": 0.173}, "r2SCAN": {"vacuum_step_hafnia_less_silica_eV": 1.3, "slab_gap_eV": 2.705, "highest_filled_state_shares": {"O": 0.95, "Si": 0.0, "Hf": 0.0, "Ga": 0.02, "In": 0.02}, "lowest_empty_state_shares": {"O": 0.64, "Si": 0.31, "Hf": 0.01, "Ga": 0.01, "In": 0.03}, "threshold_shift_V": -3.091, "largest_force_left_eV_per_angstrom": 0.093, "dopants": {"Ga": {"effective_coordination_number": 4.17, "oxygen_bond_angstrom": 1.889, "share_of_its_oxygens_on_Si": 0.33, "share_of_its_oxygens_on_Hf": 0.53}, "In": {"effective_coordination_number": 4.75, "oxygen_bond_angstrom": 2.131, "share_of_its_oxygens_on_Si": 0.12, "share_of_its_oxygens_on_Hf": 0.75}}, "Si_O_Si_bridges": 44, "oxygens_on_one_Si": 7, "O_O_bonds": 0}, "structure_from_the_learned_potentials": {"cell_angstrom": [10.5, 10.5, 29.0], "elements": "O O Si O Si O Si O O O O Si O Si O O Si O O O O O O Si O O O O Si O O O Si Si Si O O Si O O Si O Si O O Si Si O O Si O Si Si O Si Si O O O O O O O O O O O Si O O Si Si Hf O O Hf O Hf Hf O O O O O O Hf O Hf O O O O O Hf Hf O Hf Hf O O Hf Hf O O Hf Hf Hf O O Hf O Hf O O O O O O Hf Hf O O O Hf O Hf O O O O O O O O O O O O Hf O O O Hf Hf O O O Ga In O Ga O O In Ga Ga O O O In O O O In", "tags": "11100011000100101010111111001111011110100100110001010000101110011011010122222211221222221121222212211121121121211122221212121121112111112112112111111111111111111111", "positions_angstrom": [[7.177, 2.481, 10.564], [3.289, 5.868, 9.888], [0.258, 5.434, 12.189], [10.055, 2.446, 9.129], [4.059, 4.326, 6.179], [10.076, 6.903, 7.97], [2.438, 6.897, 10.87], [0.192, 10.258, 12.836], [9.13, 8.247, 6.092], [6.52, 6.773, 7.934], [8.006, 0.011, 6.024], [4.466, 9.249, 10.94], [5.602, 4.932, 6.113], [1.937, 6.441, 5.871], [1.211, 7.297, 9.866], [5.473, 0.71, 6.761], [6.402, 5.249, 12.005], [7.048, 4.171, 8.166], [7.313, 6.592, 12.153], [9.766, 10.467, 7.877], [9.339, 0.266, 10.311], [5.566, 8.407, 10.057], [4.086, 0.252, 10.325], [3.611, 1.643, 9.578], [4.865, 2.729, 9.441], [9.781, 6.509, 11.44], [3.003, 5.303, 5.333], [2.064, 6.485, 7.496], [9.338, 10.441, 11.928], [6.29, 5.984, 14.829], [2.199, 2.326, 10.17], [4.922, 5.474, 12.511], [3.913, 1.186, 6.605], [8.474, 7.454, 11.427], [6.342, 3.512, 9.576], [6.484, 9.193, 17.626], [1.78, 6.097, 12.073], [9.46, 9.825, 6.387], [6.25, 4.88, 10.424], [7.665, 1.368, 8.218], [1.809, 9.397, 6.128], [8.097, 7.661, 9.848], [6.841, 5.403, 7.11], [6.835, 9.361, 8.137], [8.607, 8.96, 12.06], [0.783, 3.186, 9.96], [6.793, 7.977, 8.992], [0.389, 10.054, 5.603], [3.007, 0.001, 5.896], [4.014, 8.997, 13.975], [3.948, 2.685, 5.887], [2.568, 5.162, 8.673], [1.074, 7.456, 8.331], [0.328, 6.162, 5.566], [9.141, 1.09, 8.893], [9.542, 6.713, 6.444], [0.531, 0.214, 15.508], [3.537, 4.511, 7.66], [6.194, 1.469, 13.055], [4.742, 9.336, 12.528], [1.214, 4.386, 8.891], [3.166, 1.264, 8.051], [1.465, 8.93, 7.691], [7.27, 3.922, 12.695], [3.151, 8.295, 10.995], [2.218, 7.992, 5.366], [3.564, 7.456, 14.385], [7.3, 2.274, 12.21], [8.254, 5.712, 6.331], [2.554, 9.756, 14.079], [6.946, 0.243, 7.267], [0.885, 9.673, 14.265], [9.884, 8.928, 23.23], [2.88, 2.431, 21.661], [8.129, 4.835, 23.656], [8.132, 1.021, 22.141], [9.878, 2.433, 21.658], [4.631, 1.021, 22.144], [4.741, 5.296, 18.359], [8.264, 1.272, 19.913], [2.88, 7.679, 21.645], [1.132, 10.073, 23.662], [9.809, 9.351, 17.986], [8.135, 10.077, 23.662], [9.882, 5.152, 21.842], [6.382, 8.93, 23.234], [6.38, 10.406, 21.852], [1.134, 6.266, 22.124], [2.43, 8.752, 17.47], [6.448, 4.152, 17.975], [4.628, 10.076, 23.667], [4.566, 1.008, 16.021], [9.887, 7.679, 21.642], [2.882, 3.684, 23.243], [6.381, 3.688, 23.238], [8.13, 2.391, 23.614], [3.004, 2.584, 19.477], [9.88, 3.685, 23.24], [9.883, 10.406, 21.846], [1.281, 3.763, 19.546], [6.315, 0.962, 15.036], [8.206, 5.299, 18.327], [4.633, 2.389, 23.618], [3.386, 4.441, 14.759], [6.35, 7.986, 19.517], [1.132, 1.02, 22.14], [9.93, 2.654, 19.465], [1.012, 6.573, 20.033], [1.132, 7.63, 23.6], [9.827, 8.025, 19.582], [1.132, 4.829, 23.658], [0.946, 5.383, 18.303], [1.189, 9.099, 19.714], [4.53, 9.023, 19.382], [6.382, 5.152, 21.836], [8.135, 7.637, 23.596], [6.377, 2.432, 21.658], [2.884, 5.149, 21.844], [2.837, 7.878, 19.519], [8.132, 6.27, 22.122], [1.275, 6.122, 16.316], [4.633, 4.833, 23.658], [8.108, 6.557, 20.011], [2.882, 8.928, 23.232], [8.002, 0.357, 15.984], [8.09, 0.029, 18.195], [1.128, 2.386, 23.615], [4.744, 6.579, 19.997], [9.84, 6.631, 18.185], [3.459, 3.718, 17.727], [6.384, 7.682, 21.644], [2.819, 6.203, 18.419], [1.003, 1.225, 19.907], [9.86, 4.085, 17.941], [2.774, 1.066, 18.068], [9.161, 2.853, 14.95], [4.635, 7.636, 23.596], [6.462, 1.333, 18.084], [6.408, 2.72, 19.548], [2.882, 10.404, 21.849], [8.188, 3.817, 19.787], [4.648, 1.314, 19.993], [4.632, 6.268, 22.123], [1.082, 10.415, 18.162], [4.414, 6.583, 16.634], [8.729, 5.898, 16.015], [6.251, 2.922, 15.38], [2.734, 7.265, 16.329], [4.683, 0.134, 18.022], [10.306, 5.309, 13.702], [9.606, 1.393, 15.816], [0.386, 8.166, 14.588], [8.61, 1.311, 12.471], [7.771, 4.354, 14.973], [4.507, 5.745, 14.281], [10.332, 6.452, 15.181], [5.317, 9.322, 14.949], [4.674, 3.849, 19.874], [9.91, 1.366, 17.758], [4.147, 3.025, 15.902], [6.554, 6.633, 18.016], [8.017, 9.124, 19.745], [0.318, 3.998, 11.298], [6.183, 7.64, 16.117]]}, "structure_after_r2SCAN": {"cell_angstrom": [10.5, 10.5, 29.0], "elements": "O O Si O Si O Si O O O O Si O Si O O Si O O O O O O Si O O O O Si O O O Si Si Si O O Si O O Si O Si O O Si Si O O Si O Si Si O Si Si O O O O O O O O O O O Si O O Si Si Hf O O Hf O Hf Hf O O O O O O Hf O Hf O O O O O Hf Hf O Hf Hf O O Hf Hf O O Hf Hf Hf O O Hf O Hf O O O O O O Hf Hf O O O Hf O Hf O O O O O O O O O O O O Hf O O O Hf Hf O O O Ga In O Ga O O In Ga Ga O O O In O O O In", "tags": "11100011000100101010111111001111011110100100110001010000101110011011010122222211221222221121222212211121121121211122221212121121112111112112112111111111111111111111", "positions_angstrom": [[7.158, 2.559, 10.51], [3.325, 5.85, 9.874], [0.249, 5.505, 12.144], [10.055, 2.446, 9.129], [4.059, 4.326, 6.179], [10.076, 6.903, 7.97], [2.508, 6.884, 10.877], [0.154, 10.427, 12.739], [9.13, 8.247, 6.092], [6.52, 6.773, 7.934], [8.006, 0.011, 6.024], [4.468, 9.28, 10.877], [5.602, 4.932, 6.113], [1.937, 6.441, 5.871], [1.272, 7.261, 9.846], [5.473, 0.71, 6.761], [6.291, 5.392, 11.925], [7.048, 4.171, 8.166], [7.302, 6.662, 12.015], [9.766, 10.467, 7.877], [9.292, 0.267, 10.282], [5.562, 8.403, 10.024], [4.098, 0.269, 10.247], [3.599, 1.672, 9.57], [4.836, 2.764, 9.41], [9.81, 6.599, 11.368], [3.003, 5.303, 5.333], [2.064, 6.485, 7.496], [9.267, 10.52, 11.901], [6.272, 6.154, 14.502], [2.189, 2.348, 10.159], [4.807, 5.772, 12.332], [3.913, 1.186, 6.605], [8.491, 7.522, 11.374], [6.296, 3.571, 9.56], [6.485, 9.386, 17.346], [1.786, 6.115, 12.058], [9.46, 9.825, 6.387], [6.145, 4.957, 10.349], [7.665, 1.368, 8.218], [1.809, 9.397, 6.128], [8.142, 7.738, 9.79], [6.841, 5.403, 7.11], [6.835, 9.361, 8.137], [8.59, 9.015, 12.041], [0.773, 3.213, 9.954], [6.793, 7.977, 8.992], [0.389, 10.054, 5.603], [3.007, 0.001, 5.896], [3.957, 9.169, 13.854], [3.948, 2.685, 5.887], [2.569, 5.165, 8.676], [1.074, 7.456, 8.331], [0.328, 6.162, 5.566], [9.141, 1.09, 8.893], [9.542, 6.713, 6.444], [0.531, 0.446, 15.358], [3.537, 4.511, 7.66], [6.106, 1.58, 12.958], [4.748, 9.459, 12.436], [1.215, 4.382, 8.857], [3.166, 1.264, 8.051], [1.465, 8.93, 7.691], [7.124, 4.041, 12.593], [3.165, 8.318, 10.934], [2.218, 7.992, 5.366], [3.439, 7.642, 14.149], [7.231, 2.39, 12.159], [8.254, 5.712, 6.331], [2.515, 9.964, 13.905], [6.946, 0.243, 7.267], [0.868, 9.864, 14.149], [9.865, 9.204, 22.916], [2.862, 2.707, 21.348], [8.11, 5.111, 23.343], [8.114, 1.297, 21.828], [9.86, 2.709, 21.345], [4.612, 1.297, 21.831], [4.712, 5.512, 18.081], [8.198, 1.539, 19.586], [2.862, 7.955, 21.331], [1.113, 10.349, 23.348], [9.779, 9.594, 17.682], [8.116, 10.353, 23.349], [9.864, 5.428, 21.528], [6.364, 9.206, 22.92], [6.362, 10.682, 21.539], [1.115, 6.542, 21.811], [2.471, 9.026, 17.141], [6.433, 4.378, 17.659], [4.61, 10.352, 23.354], [4.409, 1.169, 15.748], [9.868, 7.955, 21.328], [2.864, 3.96, 22.929], [6.363, 3.964, 22.924], [8.111, 2.667, 23.3], [2.946, 2.825, 19.189], [9.862, 3.961, 22.927], [9.865, 10.682, 21.532], [1.246, 4.026, 19.309], [6.243, 1.174, 14.946], [8.194, 5.555, 18.045], [4.615, 2.665, 23.304], [3.319, 4.508, 14.354], [6.338, 8.225, 19.229], [1.113, 1.296, 21.827], [9.898, 2.915, 19.176], [1.035, 6.842, 19.723], [1.113, 7.906, 23.287], [9.824, 8.282, 19.274], [1.114, 5.105, 23.344], [0.967, 5.607, 18.043], [1.174, 9.369, 19.376], [4.521, 9.27, 19.11], [6.363, 5.428, 21.523], [8.116, 7.913, 23.282], [6.358, 2.708, 21.344], [2.865, 5.425, 21.53], [2.816, 8.162, 19.24], [8.114, 6.546, 21.809], [1.262, 6.29, 16.05], [4.615, 5.109, 23.345], [8.087, 6.826, 19.688], [2.863, 9.204, 22.919], [8.009, 0.525, 15.72], [8.056, 0.24, 17.913], [1.109, 2.662, 23.301], [4.719, 6.817, 19.687], [9.863, 6.869, 17.893], [3.3, 4.017, 17.443], [6.365, 7.958, 21.33], [2.828, 6.543, 18.061], [0.973, 1.491, 19.591], [9.859, 4.339, 17.654], [2.719, 1.346, 17.758], [8.995, 3.012, 14.668], [4.617, 7.912, 23.282], [6.41, 1.545, 17.696], [6.392, 2.932, 19.207], [2.863, 10.68, 21.535], [8.156, 4.07, 19.479], [4.625, 1.56, 19.658], [4.614, 6.544, 21.81], [1.042, 10.687, 17.827], [4.39, 6.605, 16.191], [8.61, 6.145, 15.829], [6.106, 3.119, 15.216], [2.714, 7.45, 16.121], [4.603, 0.34, 17.738], [10.235, 5.442, 13.634], [9.556, 1.612, 15.57], [0.317, 8.382, 14.475], [8.524, 1.391, 12.393], [7.644, 4.532, 14.85], [4.406, 5.926, 14.17], [10.254, 6.664, 15.052], [5.24, 9.468, 14.846], [4.647, 4.072, 19.534], [9.867, 1.624, 17.475], [3.954, 3.175, 15.659], [6.479, 6.844, 17.731], [8.003, 9.373, 19.462], [0.297, 4.061, 11.258], [6.206, 7.787, 15.843]]}, "run_times": ["melt and quench of 2 cells with the learned potential PET-MAD, 64 runs (164 atoms): 2,065 to 4,685 s each on 4 vCPUs (AMD EPYC, Intel Xeon).", "r²SCAN relaxation, 128 runs (164 atoms): 97 to 764 s each on 16 vCPUs (AMD EPYC, Intel Xeon).", "HSE06 single point, 4 runs (164 atoms): 404 to 773 s each on 16 vCPUs (AMD EPYC, Intel Xeon)."]}